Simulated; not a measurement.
{"formula": "NaCePuCl6", "space_group": "P4_2nm", "property": "magnetic ground state among collinear orders", "method": {"name": "r²SCAN+U (U = 1 eV on Ce and 1 eV on Pu)", "program": "dft", "known_error": "Our tests don't give its error for the magnetic order of a compound of Np or Pu, and it can choose the wrong order, or give one to a crystal that really has none."}, "notes": ["The moments are spins alone, and a site's is that within a sphere whose radius is about 0.4 of its atom's shortest bond.", "The values with spin–orbit coupling rest on a further run, with no atom moved and the spins started along c. All the others leave it out. A small change in Ce's spin doesn't show that the coupling matters little.", "The moments on plutonium are the spins alone, without the orbital moment, which opposes the spin and is usually as large or larger. The real moments on plutonium, and their order, may be quite different, or they may vanish. With five 5f electrons plutonium's real moment is about 1 μB at most, and with six it is zero, so a larger spin here doesn't mean a larger real moment.", "The electrons with a U may settle in several states, and this is the lowest that a search found in this cell. The moment on Ce is the spin alone, without the orbital moment, which opposes the spin and is usually larger.", "In our tests on UO₂, CeO₂ and CeF₃, the gap in r²SCAN+U was about 1 to 3 eV too narrow (against the measured gaps in Chen and Kaltsoyannis, J. Phys. Chem. C 126, 11426, 2022; Lukens et al., Chemical Science, 2023; and Itoh et al., Journal of Luminescence, 2009)."], "caution": "Some of these results are doubtful; see the notes after them.", "structure": {"cell": {"a": 6.602, "c": 12.91}, "sites": [["Na", "2a", 0, 0, 0], ["Ce", "2a", 0, 0, 0.3339], ["Pu", "2a", 0, 0, 0.6668], ["Cl", "4c", 0.1968, 0.1968, 0.4987], ["Cl", "4c", 0.1947, 0.1947, 0.1676], ["Cl", "4c", 0.1983, 0.1983, 0.835]], "relaxed_in": "r²SCAN+U (U = 1 eV on Ce and 1 eV on Pu)", "starting_structure": "a calculated one from the Alexandria database"}, "values": {"magnetic_order": "ferromagnetic", "kind_of_order_is_decided_in_this_method": false, "net_moment_μB_per_formula_unit": 7.0, "magnetisation_T": 0.29, "site_moments_μB": {"Ce": 1.19, "Pu": 5.34}, "with_spin_orbit": {"sizes_of_spin_moments_μB": {"Ce": 1.21, "Pu": 5.15}, "net_spin_moment_μB_per_formula_unit": 6.85}, "without_it_on_the_same_k_points": {"sizes_of_spin_moments_μB": {"Ce": 1.19, "Pu": 5.34}, "net_spin_moment_μB_per_formula_unit": 7.0}, "list_of_orders": [{"order": "parallel spins", "energy_meV_per_magnetic_atom": 0}, {"order": "spins opposed in half of the Pu–Pu pairs at 6.60 Å, none of the Ce–Pu pairs at 4.30 Å and 1/4 at 5.14 Å", "energy_meV_per_magnetic_atom": 2.2}, {"order": "spins opposed in all of the Pu–Pu pairs at 6.60 Å, none of the Ce–Pu pairs at 4.30 Å and half at 5.14 Å", "energy_meV_per_magnetic_atom": 3.3}, {"order": "Ce opposed to Pu (spins opposed in none of the Pu–Pu pairs at 6.60 Å, all of the Ce–Pu pairs at 4.30 Å and all at 5.14 Å)", "energy_meV_per_magnetic_atom": 29}]}, "ground_state": {"method": "r²SCAN+U", "program": "dft", "energy_above_hull_meV_per_atom": 58}, "notes_on_the_results": {"notes": ["By their coarse meshes of k-points, the list's energies can be several meV off.", "The magnetic order is undecided, since the lowest states are too close to rank with confidence. One of them has opposed spins and no net moment, and the values are for another.", "This is the lowest state found from 12 collinear starts. The list's distances and energies, per Ce or Pu atom, are from rougher runs with fewer k-points, on the structure relaxed from parallel spins. With the full k-points, and relaxed only where that promised a gain, the best other state lies 2.3 meV per Ce or Pu atom higher. The list leaves out further states, from +4.5 up."]}}